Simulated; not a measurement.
{"formula": "YPtIn", "space_group": "P-62m", "property": "surface energy and work function", "of": {"face": "(0 0 0 1)", "terminations": ["Pt2In3, with Y3Pt at 1.93 Å beneath it as cut", "Y3Pt, with Pt2In3 at 1.93 Å beneath it as cut"]}, "method": {"name": "r²SCAN on a slab", "program": "dft", "known_error": "In our r²SCAN tests, work functions were 0.2 eV too low on average and up to 0.7 (37 faces of 16 crystals), and five elements' mean surface energies within 21% of measurement; compounds' are untested."}, "notes": ["The surface stress is rough: in our test on one face of a metal, it went from 0.8 to 1.9 N/m with the mesh and the thickness.", "The cut breaks 17.8 Y–In (3.20 to 3.34 Å), 11.9 Y–Pt (3.02 Å) and 5.9 Pt–In (2.77 Å) bonds per nm², for the two new faces together.", "The slab's two sides differ, so its energy and stress are their means, and any pair of numbers is in the order of the terminations.", "The slab is bare and stoichiometric. A learned potential (PET-OMat) chose its cut and starting positions, from which r²SCAN relaxed it, with its middle held. A reconstruction may have been missed, and no other thickness was tried.", "The values leave out spin–orbit coupling."], "caution": "The crystal's structure or ground state is in some doubt; see the notes after the results.", "structure": {"cell": {"a": 7.642, "c": 3.858}, "sites": [["Y", "3f", 0.4067, 0, 0], ["Pt", "1a", 0, 0, 0], ["Pt", "2d", "1/3", "2/3", 0.5], ["In", "3g", 0.7404, 0, 0.5]], "relaxed_in": "r²SCAN", "starting_structure": "a calculated one from the Materials Project", "slab": {"atoms": 27, "thickness_A": 11.6, "surface_cell": {"a": 7.64, "b": 7.64, "gamma": 120.0}}}, "values": {"mean_surface_energy_J_per_m2": 1.39, "work_function_eV": [4.1, 3.07], "mean_tensile_surface_stress_averaged_over_directions_N_per_m": 1.1, "outer_atoms_move_out_from_slab_middle_A": [{"Pt": -0.24, "In": 0.05}, {"Y": -0.13, "Pt": -0.07}]}, "ground_state": {"method": "r²SCAN", "program": "dft", "energy_above_hull_meV_per_atom": 0, "magnetic_order": "none"}, "notes_on_the_results": {"notes": ["The remaining notes are on the crystal's structure and ground state.", "Learned potentials relaxed some other structures of this formula and put them higher, and DFT didn't calculate them, so one may still be lower."]}, "run_times": {"this_property": ["The learned potential PET-OMat, first guess at the structure, which DFT may not use (9 atoms): 15 s on 4 vCPUs (AMD EPYC).", "The learned potential PET-OMat, screening and relaxations of candidate slabs, 3 runs (at most 112 atoms): from 28 s (1 face) to 2.4 min (11 faces) on 16 vCPUs, summing to 3.7 min.", "r²SCAN relaxation in a fixed cell, 3 runs (cell with vacuum): from 31 s (27 atoms, 25 k-points, 5 steps) to 79 s (36 atoms, 25 k-points, 5 steps) on 16 vCPUs (AMD EPYC), summing to 2.5 min.", "r²SCAN single point, 3 runs (cell with vacuum): from 38 s (27 atoms, 64 k-points) to 2.5 min (36 atoms, 49 k-points) on 16 vCPUs (AMD EPYC), summing to 3.9 min.", "r²SCAN single point, 3 runs (9 atoms): from 40 s (1,088 k-points) to 1.9 min (1,120 k-points) on 4 vCPUs (AMD EPYC), summing to 4.6 min.", "Together these used 3.0 vCPU-hours.", "These runs were for 3 cuts of its faces together."]}}